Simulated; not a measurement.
{"material": "amorphous HfSiO₄", "defect": "interstitial Li", "method": "These results are calculated by density functional theory, in the hybrid HSE06 unless a key names another functional. The film is modelled by 6 periodic cells, with no surface, which were chosen from 8 for a low energy, a wide gap and few dangling bonds. First the learned potential PET-MAD-S 1.6 quenched them from the melt at about 70 K/ps, with springs to keep hot anions from pairing. r²SCAN then aged each by keeping whichever of over 100 local disturbances lowered it, and r²SCAN+rVV10 relaxed it to zero stress. Plain r²SCAN then relaxed its atoms once more. Each site is a random hollow of a cell. The film only relaxes about the defect, and isn't melted or annealed with it, so an impurity that was there during growth may be bonded otherwise. The search can move the defect by a bond or more, and to another place at each charge. Our plane-wave PAW DFT code relaxed each charge at fixed volume and spin, first in r²SCAN (500 eV) from distorted starts and from the neighbouring charges' structures, and then in HSE06 (450 eV) from the best of those, at Γ. Spin–orbit coupling and zero-point motion are left out. Charged cells have Kumagai and Oba's correction, and vertical levels that of Gake et al., both in our own code, with the film's dielectric constants from perturbation theory in r²SCAN, at Γ in one to three of its cells.", "known_error": "In our tests, mostly on vacancies, H and main-group guests in oxides and nitrides, a site's thermodynamic level in HSE06 moved by 0.05 eV in VASP at the same structures (root mean square), by 0.2 in a cell four times as large, and by 0.2 with 60% more starts, which moved a mean of six sites by 0.1. Most hardly moved, and a few by 1 eV or more. Those starts moved HSE06's vertical levels by 0.4 eV, and formation energies in both HSE06 and r²SCAN by 0.2, apart from two sites in Si₃N₄. Where we compared them, HSE06's gaps of such cells lay from about 1.5 eV under measured ones (SiO₂ and AlN) to about 1 over (Nb₂O₅), so whether a level near an edge is in a real film's gap isn't settled.", "check_against_measurements": "In HSE06, eleven vertical levels in amorphous oxides were 0.9 eV from measured absorption, photoemission and detrapping energies (root mean square), which misses our bar of 0.6, though an absorption also has the attraction that these leave out. The error in a change was 1.2 eV, against 2.1 for predicting none. HSE06's thermodynamic levels in two silicate glasses failed against redox potentials in melts: under 80% of pairs were in order, and changes were worse than predicting none. A melt compensates each charge and these cells don't, and the errors follow the defect's charge, by about 1 eV for each unit.", "definitions": "A level is the Fermi level at which two relaxed charges are equal in energy, whatever barrier lies between them. A vertical level keeps the atoms of its first charge, and has no attraction between electron and hole. Each method's edges are its own highest filled and lowest empty levels of the same cell with nothing added. They can be tail states, and they and the film's own traps can lie on the miscoordinated atoms that a fast quench leaves. U is the level at which a charge gains an electron less that at which it loses one. It is given only at sites where every carrier is on or beside the defect, and the spin on the Li changes in both steps with no bond between anions made or broken, so its mean needn't be the difference of the mean levels. A carrier counts as spread if under about half of it lies in a sphere of 15 atoms' volume. So small a cell can't hold a shallow, hydrogen-like state. A state with no unpaired electron is spin-restricted. Each method has its own state of each charge, which is the lowest that it found, except that one with a spread carrier has to be 0.7 eV lower to count, and one with a carrier trapped elsewhere 0.5 eV. Charges that weren't tried can be lower, as the film itself can trap further carriers. A bond is any contact within 0.45 Å of the covalent radii's sum that no third atom bridges at over 80°. Formation energies have the Fermi level at the method's own valence edge, and exchange atoms with bcc Li. They leave out what the glass itself gained, where undoing the defect shows a gain. If the Li held all the change, its formal valence would be the charge. An atom's spin or share is that in its Voronoi cell.", "charges_tried": ["+1", "0"], "site": "2 of 6", "place_angstrom": [4.77, 1.91, 7.12], "the_host_cells_atoms_by_number_of_bonds_in_r2scan": {"Hf": {"5": 3, "6": 8, "7": 5, "8": 2}, "O": {"2": 35, "3": 32, "4": 5}, "Si": {"4": 18}}, "structure_before_relaxing_made_from_the_r2scan_host": {"lattice_angstrom": [[11.216, -0.168, -0.146], [-0.168, 11.274, -0.493], [-0.139, -0.49, 11.715]], "positions_angstrom": {"Hf1": [1.93, 1.25, 8.39], "Hf2": [2.91, 9.06, 1.54], "Hf3": [10.09, 8.39, 4.92], "Hf4": [0.16, 4.84, 1.02], "Hf5": [9.53, 5.81, 10.0], "Hf6": [2.87, 10.13, 9.76], "Hf7": [6.29, 4.38, 2.33], "Hf8": [3.73, 6.86, 9.02], "Hf9": [10.75, 9.46, 1.72], "Hf10": [5.75, 0.67, 1.84], "Hf11": [1.45, 8.65, 7.02], "Hf12": [9.83, 2.53, 3.53], "Hf13": [9.43, 9.12, 8.58], "Hf14": [6.83, 5.53, 8.17], "Hf15": [1.08, 7.36, 10.75], "Hf16": [6.08, 7.21, 0.32], "Hf17": [0.97, 0.13, 5.03], "Hf18": [6.47, 8.53, 9.3], "O19": [9.74, 5.62, 2.14], "O20": [7.27, 0.01, 6.18], "O21": [1.06, 9.47, 5.3], "O22": [1.35, 10.7, 2.19], "O23": [5.61, 6.73, 10.04], "O24": [9.31, 8.12, 2.23], "O25": [11.22, 6.27, -0.28], "O26": [7.49, 9.39, 7.6], "O27": [4.58, 8.04, 1.12], "O28": [2.6, 1.83, 1.89], "O29": [9.45, 2.21, 8.17], "O30": [4.78, 4.81, 3.42], "O31": [7.71, 4.03, 3.76], "O32": [6.89, 4.81, 6.34], "O33": [3.09, 2.79, 7.92], "O34": [0.94, 1.02, 6.74], "O35": [7.64, 3.45, 0.33], "O36": [2.51, 5.75, 4.5], "O37": [10.19, -0.3, 8.95], "O38": [7.93, 9.89, 9.94], "O39": [8.47, 1.25, 4.09], "O40": [7.17, 4.47, 9.86], "O41": [9.7, 3.88, 11.03], "O42": [3.83, 0.64, 9.33], "O43": [7.16, 6.43, 2.04], "O44": [5.62, 9.14, 5.75], "O45": [0.48, 1.97, 9.48], "O46": [6.55, 2.37, 5.43], "O47": [9.89, 2.95, 1.48], "O48": [4.76, 4.96, 8.35], "O49": [11.25, 4.01, 7.08], "O50": [0.69, 6.78, 6.68], "O51": [2.0, 0.77, -0.49], "O52": [8.05, 7.11, 8.97], "O53": [5.71, 2.35, 10.27], "O54": [11.26, 1.35, 3.76], "O55": [1.95, -0.84, 8.53], "O56": [7.51, 0.28, 1.08], "O57": [3.42, 7.96, 6.87], "O58": [9.55, 10.2, 0.39], "O59": [0.28, 7.05, 3.86], "O60": [8.51, 6.8, -0.02], "O61": [8.97, 4.82, 8.13], "O62": [2.76, 0.8, 4.42], "O63": [4.92, 6.66, 5.15], "O64": [4.0, 4.26, 5.93], "O65": [10.4, 7.92, 9.88], "O66": [4.52, 8.95, 9.31], "O67": [2.79, 6.28, 10.58], "O68": [2.41, 8.95, 11.32], "O69": [0.91, 8.43, 1.08], "O70": [9.02, 3.35, 5.86], "O71": [3.8, 10.9, 1.83], "O72": [0.2, 5.91, 9.16], "O73": [5.77, 7.29, 7.58], "O74": [6.1, 0.27, 3.76], "O75": [1.98, 8.13, 9.0], "O76": [10.45, 9.96, 3.64], "O77": [1.57, 5.7, 2.08], "O78": [9.32, 1.36, 10.7], "O79": [4.89, 0.57, -0.14], "O80": [2.42, 5.34, 7.86], "O81": [9.3, 6.49, 4.73], "O82": [10.82, 4.25, 3.93], "O83": [3.54, 2.85, -0.38], "O84": [6.97, 9.04, -0.13], "O85": [8.25, 8.99, 5.14], "O86": [5.72, 2.57, 1.97], "O87": [-0.79, 8.85, 7.06], "O88": [5.74, 5.06, 0.31], "O89": [2.63, 7.98, 3.17], "O90": [1.11, 3.29, 0.37], "Si91": [7.08, 0.92, 4.85], "Si92": [2.23, 2.15, 0.32], "Si93": [10.29, 5.73, 3.76], "Si94": [9.19, 3.06, 0.0], "Si95": [7.47, 3.69, 5.36], "Si96": [4.91, 7.8, 6.26], "Si97": [8.21, -0.95, 0.35], "Si98": [8.7, 6.79, 1.59], "Si99": [3.6, 4.21, 7.48], "Si100": [6.42, 3.61, 10.97], "Si101": [4.05, 5.35, 4.75], "Si102": [7.13, 9.71, 6.02], "Si103": [10.17, 1.27, 9.29], "Si104": [1.81, 6.64, 3.36], "Si105": [4.61, 1.87, -1.09], "Si106": [2.7, 0.56, 2.85], "Si107": [0.77, 5.55, 7.69], "Si108": [9.69, 3.58, 7.34], "Li109": [4.77, 1.91, 7.12]}}, "gap_in_hse06_ev": 6.01, "gap_in_r2scan_ev": 4.84, "levels": [{"charges": "+1/0", "above_valence_edge_in_hse06_ev": 5.46, "below_conduction_edge_in_hse06_ev": 0.55, "above_valence_edge_in_r2scan_ev": 4.56, "notes_on_hse06": ["Here a carrier lies mainly on the film's atoms beyond the defect's first neighbours at charge 0, in a trap that the film has anyway or that the defect made."]}], "states_in_hse06": [{"charge": "+1", "unpaired_electrons": 0, "lowest_of_the_charges_tried_at_fermi_levels": "below 5.46 eV", "formation_energy_in_r2scan_ev": -5.04, "correction_included_in_hse06_ev": 0.25, "bonds_of_the_added_Li": "O at 1.98, O at 2.07, O at 2.26 Å", "unpaired_electrons_tried_in_either_method": [0], "starts": {"HSE06": 1, "r²SCAN": 7}, "largest_force_ev_per_angstrom": 0.044, "relaxed_positions_of_atoms_that_moved_over_0.15_angstrom": {"Hf3": [9.78, 8.3, 4.83], "Hf17": [1.14, 0.09, 5.08], "O21": [1.67, 9.65, 5.35], "O24": [9.34, 8.1, 2.41], "O33": [3.19, 2.71, 7.83], "O44": [5.47, 9.19, 5.85], "O57": [3.4, 7.81, 6.97], "O62": [2.88, 1.03, 4.35], "O76": [10.65, 9.82, 3.82], "O81": [9.23, 6.35, 4.72], "O85": [7.99, 8.93, 5.06], "O87": [-0.8, 8.92, 6.86], "Li109": [4.17, 2.23, 5.26]}}, {"charge": "0", "unpaired_electrons": 1, "carriers": "some trapped elsewhere in the film", "lowest_of_the_charges_tried_at_fermi_levels": "above 5.46 eV", "formation_energy_in_r2scan_ev": -0.48, "bonds_of_the_added_Li": "O at 1.98, O at 2.06, O at 2.24 Å", "atoms_with_most_spin": [{"atom": "Hf16", "spin": 0.48, "from_the_added_atom_angstrom": 7.2, "bonds": "O at 1.92, O at 2.14, O at 2.15, O at 2.24, O at 2.27, O at 2.49 Å"}, {"atom": "Si98", "spin": 0.12, "from_the_added_atom_angstrom": 7.4, "bonds": "O at 1.63, O at 1.64, O at 1.64, O at 1.70 Å"}], "other_minima": [{"uncorrected_energy_over_this_in_hse06_ev": 0.07, "unpaired_electrons": 1}], "unpaired_electrons_tried_in_either_method": [1], "starts": {"HSE06": 2, "r²SCAN": 13}, "largest_force_ev_per_angstrom": 0.018, "relaxed_positions_of_atoms_that_moved_over_0.15_angstrom": {"Hf3": [9.77, 8.3, 4.82], "Hf17": [1.13, 0.11, 5.09], "O21": [1.68, 9.68, 5.37], "O22": [1.41, 10.73, 2.34], "O24": [9.34, 8.1, 2.46], "O27": [4.64, 8.14, 1.22], "O33": [3.2, 2.7, 7.84], "O34": [1.08, 1.08, 6.74], "O38": [8.09, 9.85, 9.92], "O43": [7.21, 6.23, 2.12], "O44": [5.46, 9.19, 5.85], "O46": [6.41, 2.32, 5.37], "O57": [3.4, 7.8, 6.97], "O58": [9.53, 10.08, 0.5], "O62": [2.87, 1.05, 4.36], "O76": [10.65, 9.84, 3.83], "O81": [9.22, 6.36, 4.72], "O84": [6.9, 9.15, -0.26], "O85": [7.98, 8.94, 5.06], "O87": [-0.79, 8.92, 6.85], "Li109": [4.18, 2.25, 5.25]}}]}